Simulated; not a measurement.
{"formula": "CaYCuTe2S", "space_group": "Cmcm", "property": "electronic permittivity and Born charges", "method": {"name": "HSE06 perturbation theory, with the ions held, on the structure from r²SCAN", "program": "dft", "known_error": "In our tests of HSE06 on 19 crystals without moments, the electronic permittivity was typically 2% from the measured one, and at worst 35% too low."}, "notes": ["The indices and the reflectance, at normal incidence, hold well below the gap and above the vibrations, and the polarisability is by Clausius and Mossotti's relation. A single permittivity is a mean over directions, and the single index and the reflectance follow from the mean electronic permittivity. The principal indices are listed lowest first, and the birefringence is their spread.", "Tensors have x along a and y in the plane of a and b, and a Born tensor is that of the atom at its site's listed position, with a row for each direction of the field.", "The structure's stability wasn't tested in HSE06.", "The values leave out spin–orbit coupling.", "The remaining notes are on the crystal's structure and ground state.", "r²SCAN puts Cu's and Ag's filled d levels too high, so such a compound's gap is typically 0.6 to 1.1 eV too narrow, and can close.", "With spin–orbit coupling a gap in r²SCAN is usually too narrow, so it needn't be nearer the real one than the gap without."], "caution": "Some of these results are doubtful; see the notes after them.", "structure": {"cell": {"a": 4.145, "b": 13.995, "c": 10.439}, "sites": [["Ca", "4c", 0, 0.28, 0.25], ["Y", "4a", 0, 0, 0], ["Cu", "4c", 0, 0.518, 0.25], ["Te", "8f", 0, 0.3506, 0.5695], ["S", "4c", 0, 0.9287, 0.25]], "relaxed_in": "r²SCAN", "starting_structure": "a calculated one from the Open Quantum Materials Database"}, "values": {"electronic_permittivity": 7.92, "refractive_index": 2.81, "principal_refractive_indices": [2.776, 2.817, 2.851], "birefringence": 0.075, "reflectance_below_the_gap": 0.226, "electronic_polarisability_Å3_per_formula_unit": 25.2, "electronic_permittivity_tensor": [[8.13, 0, 0], [0, 7.94, 0], [0, 0, 7.71]], "born_charges_e": [{"site": "Ca", "mean": 2.91, "tensor": [[2.51, 0, 0], [0, 3.36, 0], [0, 0, 2.87]]}, {"site": "Y", "mean": 3.75, "tensor": [[4.43, 0, 0], [0, 2.91, 0.77], [0, 0.35, 3.9]]}, {"site": "Cu", "mean": 0.59, "tensor": [[0.68, 0, 0], [0, 0.61, 0], [0, 0, 0.47]]}, {"site": "Te", "mean": -2.3, "tensor": [[-2.61, 0, 0], [0, -2.31, 0.31], [0, 0.53, -1.99]]}, {"site": "S", "mean": -2.64, "tensor": [[-2.41, 0, 0], [0, -2.26, 0], [0, 0, -3.27]]}]}, "ground_state": {"method": "r²SCAN", "program": "dft", "energy_above_hull_meV_per_atom": 67, "magnetic_order": "none"}, "notes_on_the_results": {"notes": ["Those differ slightly, which adds to the error of any difference between the runs, and can by itself fail a check.", "The field's k-mesh was a little too coarse. So HSE06's response is corrected by two thirds of the change that r²SCAN shows from that mesh to a converged one, since HSE06's electronic permittivity changed by about that share in our tests. Uncorrected, the mean electronic permittivity is 7.76.", "Where the gap without exact exchange is narrow or closed, as it is here, HSE06's electronic permittivity can be far off."]}, "run_times": {"this_property": ["HSE06 single point (12 atoms, 48 k-points): 33 s on 16 vCPUs (Intel Xeon).", "HSE06 DFPT permittivity and Born charges with their ground state (12 atoms, 48 k-points): 42 min on 32 vCPUs (Intel Xeon).", "r²SCAN DFPT permittivity and Born charges with their ground state (12 atoms, 48 k-points): 3.0 min on 16 vCPUs (Intel Xeon).", "r²SCAN DFPT permittivity and Born charges with their ground state (12 atoms, 96 k-points, 750-point k-mesh for the density and further k-points of its own for the field's response): 2.7 min on 16 vCPUs (Intel Xeon).", "Together these used 24 vCPU-hours."]}}